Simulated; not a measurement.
{"formula": "SrCaTi2O6", "space_group": "Pmc2_1", "property": "piezoelectric response", "method": {"name": "r²SCAN, from the Berry phases and stresses of strained cells, the Born charges and the vibrations at Γ, at 0 K", "program": "dft", "known_error": "In our tests of r²SCAN on three crystals like wurtzite, d₃₃ was 2 to 20% from the measured one, and a soft crystal's coefficients, or those whose electrons' and atoms' parts largely cancel, can be much further off."}, "notes": ["The coefficients are the independent ones of one domain, in Voigt's notation, with x along a and y in the plane of a and b. e is for a held strain, and d for a free crystal. Both change sign in the inverted crystal.", "The remaining notes are on the crystal's structure and ground state.", "The gap in r²SCAN is typically 20 to 30% too narrow, by our tests."], "structure": {"cell": {"a": 7.712, "b": 5.474, "c": 5.499}, "sites": [["Sr", "2a", 0, 0.2512, 0], ["Ca", "2b", 0.5, 0.2449, 0.0496], ["Ti", "4c", 0.255, 0.2541, 0.5239], ["O", "2a", 0, 0.2049, 0.5101], ["O", "2b", 0.5, 0.3168, 0.4894], ["O", "4c", 0.2286, 0.4738, 0.2286], ["O", "4c", 0.287, 0.0289, 0.783]], "relaxed_in": "r²SCAN", "starting_structure": "a calculated one from the Alexandria database"}, "values": {"largest_longitudinal_e_C_per_m2": 7.82, "largest_longitudinal_d_pC_per_N": 50.4, "largest_shear_d_pC_per_N": 103, "size_of_hydrostatic_d_pC_per_N": 27.1, "largest_longitudinal_g_mV_m_per_N": 40.7, "largest_thickness_coupling_k2_percent": 25.1, "largest_shear_thickness_coupling_k2_percent": 36.4, "largest_clamped_film_e31f_C_per_m2": 5.42, "largest_harvesting_figure_GPa": 22.6, "e_C_per_m2": {"e15": 6.35, "e24": 5.95, "e31": 0.83, "e32": 4.07, "e33": 6.11}, "d_pC_per_N": {"d15": 58.3, "d24": 103, "d31": -10.3, "d32": 12.8, "d33": 24.6}, "elastic_constants_GPa": {"C11": 314, "C12": 123, "C13": 101, "C22": 291, "C23": 65.8, "C33": 257, "C44": 57.5, "C55": 109, "C66": 112}}, "ground_state": {"method": "r²SCAN", "program": "dft", "energy_above_hull_meV_per_atom": 13, "magnetic_order": "none"}, "notes_on_the_results": {"notes": ["The longitudinal e is largest in size along (x, y, z) = (0.00, 0.68, 0.73), at +7.82 C/m². Of that, −0.18 comes from the electrons with the atoms held, and +8.00 from the atoms' shifts.", "A plate's most nearly longitudinal thickness vibration has a coupling k² of up to 25.1%, with the plate's normal along (x, y, z) = (0.00, 0.60, 0.80). Along it, the stiffness against stretching is 226 GPa. A shear thickness vibration's k² is up to 36.4%, with the normal along b. Its motion is along (x, y, z) = (0.00, 0.00, 1.00), with an e of 5.95 C/m² in size and a stiffness at zero field of 57.5 GPa.", "In a film that its substrate holds in the plane, the transverse coefficient e₃₁,f, which is the charge on its faces for a stretch in the plane, is up to 5.42 C/m² in size, with the film's normal along (x, y, z) = (0.00, 0.88, 0.48). With that normal, e₃₁,f is −5.42 C/m² for a stretch along (x, y, z) = (0.00, −0.48, 0.88), against −2.90 for one across that. Of the −5.42, +0.26 comes from the electrons with the atoms held, and −5.68 from the atoms' shifts. The harvesting figure e₃₁,f²/ε is up to 22.6 GPa, with the normal along (x, y, z) = (0.00, 0.85, 0.53), where e₃₁,f is 5.38 C/m² in size.", "In size, the largest longitudinal d is 50.4 pC/N, along (x, y, z) = (0.00, 0.76, 0.65). The largest voltage coefficient g of a plate with electrodes on its faces, which is d over the free crystal's permittivity, both along its normal, is 40.7 mV m/N, along (x, y, z) = (0.00, 0.61, 0.79). The largest shear coefficient of any cut is 103 pC/N in size, with the field along b, and the shear in a plane that contains the field. The hydrostatic coefficient, which is the polarisation that an equal pressure on all sides gives, is 27.1 pC/N in size. For a field along the polar axis, in whichever sense gives the larger result, the least of the three principal strain coefficients is −10.3 pC/N."]}, "run_times": {"this_property": ["r²SCAN DFPT Γ-point phonons, permittivity and Born charges with their ground state (20 atoms, 72 k-points, further k-points of its own for the field's response): 68 s on 16 vCPUs (AMD EPYC).", "r²SCAN DFPT Γ-point phonons with their ground state (20 atoms, 240 k-points): 2.2 min on 16 vCPUs (AMD EPYC).", "r²SCAN single point with Berry-phase polarisation, 7 runs (20 atoms, 100 k-points): 30 to 40 s each on 4 vCPUs (AMD EPYC), summing to 4.2 min.", "Together these used 70 vCPU-minutes."]}}